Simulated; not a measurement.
{"formula": "Sn4AsTe2S", "space_group": "P2/m", "property": "electric field gradients and quadrupole couplings", "method": {"name": "r²SCAN+rVV10", "program": "dft", "known_error": "In our tests on 74 crystals, 83 quadrupole couplings of various elements lay typically 10% from the measured ones, and within 25% four times in five, though small ones can be far off."}, "notes": ["The gradients are for atoms at rest. Vzz is the tensor's principal value of largest size. A coupling is the size of eQVzz/h, for the isotope's tabulated quadrupole moment Q (Stone, IAEA, INDC(NDS)-0833, 2021). A site's number counts its element's sites in the structure's order.", "Spin–orbit coupling is left out, which can move the gradients at and beside Sn and Te. In our tests it moved some heavy elements' by next to nothing, and Bi's in Bi₂Se₃ by over half."], "caution": "Some of these results are doubtful; see the notes after them.", "structure": {"cell": {"a": 7.368, "b": 4.217, "c": 7.446, "beta": 109.12}, "sites": [["Sn", "2m", 0.2585, 0, 0.7763], ["Sn", "2n", 0.2383, 0.5, 0.223], ["As", "1a", 0, 0, 0], ["Te", "1f", 0, 0.5, 0.5], ["Te", "1g", 0.5, 0, 0.5], ["S", "1e", 0.5, 0.5, 0]], "relaxed_in": "r²SCAN+rVV10", "starting_structure": "a calculated one from the Alexandria database"}, "values": {"sites": {"Sn1": {"Vzz_1e21_V_per_m2": -8.44, "asymmetry": 0.03}, "Sn2": {"Vzz_1e21_V_per_m2": 8.47, "asymmetry": 0.2}, "As": {"Vzz_1e21_V_per_m2": 3.32, "asymmetry": 0.76, "Vzz_axis": "at 55° to its shortest bond (to Sn)", "isotope": "75As", "quadrupole_coupling_size_MHz": 25.0, "highest_NQR_line_MHz": 13.7}, "Te1": {"Vzz_1e21_V_per_m2": 9.13, "asymmetry": 0.42}, "Te2": {"Vzz_1e21_V_per_m2": 9.82, "asymmetry": 0.16}, "S": {"Vzz_1e21_V_per_m2": -1.54, "asymmetry": 0.34, "isotope": "33S", "quadrupole_coupling_size_MHz": 2.58, "highest_NQR_line_MHz": 1.31}}}, "ground_state": {"method": "r²SCAN+rVV10", "program": "dft", "energy_above_hull_meV_per_atom": 59, "magnetic_order": "none"}, "notes_on_the_results": {"notes": ["At As, a coarser mesh of k-points changes the gradient by 14%.", "By Löwdin's projections, As's p orbital along the axis of Vzz holds 1.18 electrons, and the two across it 1.23 each on average. These counts move charge from anions to cations, so they compare only between sites with like neighbours, and to about 0.03 electron. In our tests an imbalance of under 0.2 electron followed the gradient poorly.", "At Sn1, Sn2, Te1, Te2 and S, a coarser mesh of k-points may change the gradient by up to a quarter, or by 0.04 × 10²¹ V/m² where it is small."]}, "run_times": {"this_property": ["r²SCAN+rVV10 single point with electric field gradients, 2 runs (8 atoms): 18 s (864 k-points) and 36 s (1,760 k-points) on 16 vCPUs (AMD EPYC).", "r²SCAN+rVV10 single point (8 atoms, 384 k-points): 17 s on 16 vCPUs (AMD EPYC).", "Together these used 19 vCPU-minutes."]}}